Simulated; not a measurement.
{"formula": "Mn2Ni", "space_group": "I4_1/amd", "property": "electric field gradients and quadrupole couplings", "method": {"name": "r²SCAN", "program": "our DFT code", "known_error": "In our tests on 74 crystals, none a known magnet or with a U, 83 quadrupole couplings lay typically 10% from the measured ones, but small ones can be far off, and in four salts with nearly degenerate d orbitals Fe's Mössbauer splittings were mostly 1.6 to 3 times too large."}, "notes": ["The gradients are for atoms at rest. Vzz is the tensor's principal value of largest size. A coupling is the size of eQVzz/h, for the isotope's tabulated quadrupole moment Q (Stone, IAEA, INDC(NDS)-0833, 2021). A site's number counts its element's sites in the structure's order.", "The gradient at Ni is less sure than the known error says. In our repeats of gradients over 0.3 × 10²¹ V/m² that passed our other checks, our DFT code's and VASP's sizes differed by over a quarter at 17 of 48 sites of Ni and 12 of 44 of Ir, against 4% of all others.", "The remaining notes are on the crystal's structure and ground state.", "r²SCAN can give a metal moments that are too large, or that the real one lacks, and can choose the wrong order.", "r²SCAN's large moments on Mn made several metals' volumes over 5% too large in our tests."], "caution": "Some of these results are doubtful; see the notes after them.", "structure": {"origin_choice": 2, "cell": {"a": 3.631, "c": 22.968}, "sites": [["Mn", "8e", 0, 0.25, 0.1243], ["Mn", "8e", 0, 0.25, 0.2882], ["Ni", "8e", 0, 0.25, 0.7921]], "relaxed_in": "r²SCAN", "starting_structure": "a calculated one from the Alexandria database"}, "values": {"sites": {"Mn1": {"Vzz_1e21_V_per_m2": 1.56, "asymmetry": 0.07, "Vzz_axis": "at right angles to c", "isotope": "55Mn", "quadrupole_coupling_size_MHz": 12.5, "highest_NQR_line_MHz": 3.74}, "Mn2": {"Vzz_1e21_V_per_m2": -0.42, "asymmetry": 0.92, "Vzz_axis": "at right angles to c", "isotope": "55Mn", "quadrupole_coupling_size_MHz": 3.37, "highest_NQR_line_MHz": 0.903}, "Ni": {"Vzz_1e21_V_per_m2": 1.16, "asymmetry": 0.73, "isotope": "61Ni", "quadrupole_coupling_size_MHz": 4.56, "highest_NQR_line_MHz": 2.48}}}, "ground_state": {"method": "r²SCAN", "program": "our DFT code", "energy_above_hull_meV_per_atom": 40, "magnetic_order": "antiferromagnetic"}, "notes_on_the_results": {"notes": ["By Löwdin's projections, Mn1's d orbitals hold 5.68 electrons, and dxy + dx²−y² − (dxz + dyz)/2 − dz² is −0.01, with z along the axis of Vzz; Mn2's d orbitals hold 5.61 electrons, and dxy + dx²−y² − (dxz + dyz)/2 − dz² is 0.00, with z along the axis of Vzz. These counts move charge from anions to cations, so they compare only between sites with like neighbours, and to about 0.03 electron. A positive imbalance makes Vzz more positive, but uneven p orbitals, which aren't counted, often outweigh it.", "At Ni, a coarser mesh of k-points may change the gradient by up to a quarter, or by 0.04 × 10²¹ V/m² where it is small.", "The gradients are those of the magnetic state, whose order, uneven filling of the orbitals or slight distortion can give a site a gradient or an asymmetry that the structure's symmetry forbids. Where it makes a site's atoms differ, the largest is given. Vzz runs from +0.62 to +1.56 at Mn1, from −0.42 to −0.32 at Mn2 and from −1.03 to +1.16 at Ni. An NQR line leaves out the hyperfine field of that order, which would split it.", "Where the asymmetry is near 1, Vzz's sign and axis say little.", "The remaining notes are on the crystal's structure and ground state.", "A non-collinear magnetic order, of which none was calculated, is likely to be lower.", "In its magnetic order, a distortion shifts atoms by up to 0.02 Å, which is averaged out in the structure that is given."]}, "run_times": {"this_property": ["Our DFT code, r²SCAN single point with electric field gradients, 2 runs (12 atoms, spin-polarised): 97 s (675 k-points) and 2.9 min (1,323 k-points) on 16 vCPUs (AMD EPYC).", "Our DFT code, r²SCAN single point (12 atoms, 675 k-points, spin-polarised): 1.9 min on 16 vCPUs (AMD EPYC).", "Together these used 1.7 vCPU-hours."]}}